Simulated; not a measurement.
{"formula": "C12H14O4Zn", "space_group": "Cc", "property": "orbital make-up of the electronic states", "method": {"name": "r²SCAN+rVV10, with Löwdin's projections of the states", "program": "our DFT code", "known_error": "In our tests on 61 crystals, our DFT code and VASP agreed within 0.05 eV on a centre and 1 point on a share nine times in ten, but another choice of orbitals often changes a share by 10 to 60% of itself, and typically moves a centre by 0.1 eV, or by 0.3 for an early metal's d and 0.7 for a metal's p."}, "notes": ["Our DFT code projects the states on free atoms' orbitals, made orthogonal by Löwdin's method, and our own script averages over energy, so counts and shares are approximate.", "A shell's centre is the mean energy of the middle 80% of its filled states, over all its element's atoms, and its marks are the means around their 10% and 90% points. Its count includes its share of the bonds, so a formally empty shell has one too.", "What a shell has below the lowest energy that is counted, as in the 2s bands of N, O and F, is left out, so its count can be short.", "In our tests against measurement (in arXiv:1505.05245 and arXiv:2007.11150), r²SCAN put the d states of Zn and Cd 1.6 to 3.2 eV too high.", "Energies are from the valence-band top, and states are counted down to −12 eV, or −17 for Zn 3d. A shell may have gaps between its marks, so its centre is a mean and needn't be a level. Weight in a distant band can pull a mark far out, and the centre too.", "The shares of the highest filled and the lowest empty state are means over any states that are degenerate with them. Those within 0.3 eV can differ, since a flatter band nearby can outweigh that state.", "The rest of the states lies in shells that aren't named, such as most elements' outer s, or in no orbital, as between the atoms. Most metals' empty p shells aren't projected on, so their neighbours' counts and shares take in part of that weight.", "The remaining notes are on the crystal's structure and ground state.", "The gap in r²SCAN+rVV10 is typically 20 to 30% too narrow, by our tests."], "values": {"filled_shells": {"Zn 3d": {"electrons_per_atom": 9.9, "centre_eV": -4.19, "lower_mark_eV": -6.1, "upper_mark_eV": -2.5}, "H 1s": {"electrons_per_atom": 0.8, "centre_eV": -4.19, "lower_mark_eV": -9.9, "upper_mark_eV": -1.0}, "C 2p": {"electrons_per_atom": 2.8, "centre_eV": -3.87, "lower_mark_eV": -8.6, "upper_mark_eV": -0.9}, "O 2p": {"electrons_per_atom": 4.8, "centre_eV": -3.23, "lower_mark_eV": -7.5, "upper_mark_eV": -0.4}}, "shares_within_0.3_eV_of_the_valence_band_top_percent": {"C 2p": 45, "O 2p": 38, "H 1s": 11, "Zn 3d": 3, "the rest": 4}, "shares_within_0.3_eV_of_the_conduction_band_bottom_percent": {"C 2p": 50, "O 2p": 26, "H 1s": 3, "the rest": 20}, "shares_of_the_highest_filled_state_percent": {"C 2p": 44, "O 2p": 42, "H 1s": 7, "Zn 3d": 3, "the rest": 4}, "shares_of_the_lowest_empty_state_percent": {"C 2p": 53, "O 2p": 25, "H 1s": 1, "the rest": 20}}, "structure": {"cell": {"a": 7.807, "b": 19.938, "c": 6.662, "beta": 90.83}, "sites": [["Zn", "4a", 0.0046, 0.0373, -0.0145], ["H", "4a", -0.0027, 0.4089, 0.3784], ["H", "4a", 0.0252, 0.2289, 0.2114], ["H", "4a", 0.0628, 0.4462, 0.8331], ["H", "4a", 0.0695, 0.2385, 0.8435], ["H", "4a", 0.1283, 0.3366, 0.3834], ["H", "4a", 0.1414, 0.1673, 0.571], ["H", "4a", 0.213, 0.0931, 0.691], ["H", "4a", 0.249, 0.3424, 0.8436], ["H", "4a", 0.2783, 0.298, 0.0713], ["H", "4a", 0.2919, 0.2074, 0.2574], ["H", "4a", 0.3181, 0.1934, 0.8749], ["H", "4a", 0.3287, 0.2713, 0.5789], ["H", "4a", 0.4635, 0.1611, 0.1594], ["H", "4a", 0.4578, 0.0265, 0.5512], ["C", "4a", 0.0286, 0.2827, 0.9278], ["C", "4a", 0.0369, 0.365, 0.2912], ["C", "4a", 0.1261, 0.3884, 0.0994], ["C", "4a", 0.1849, 0.3261, 0.9806], ["C", "4a", 0.2134, 0.0737, 0.2968], ["C", "4a", 0.2552, 0.1374, 0.6089], ["C", "4a", 0.2845, 0.429, 0.1544], ["C", "4a", 0.3436, 0.1147, 0.4139], ["C", "4a", 0.3813, 0.1783, 0.7367], ["C", "4a", 0.4028, 0.1767, 0.2985], ["C", "4a", 0.4393, 0.24, 0.6194], ["C", "4a", 0.4998, 0.071, 0.4696], ["O", "4a", 0.1379, 0.0998, 0.1464], ["O", "4a", 0.1834, 0.0145, 0.3551], ["O", "4a", 0.3121, 0.482, 0.0552], ["O", "4a", 0.3803, 0.4065, 0.2929]], "relaxed_in": "r²SCAN+rVV10", "starting_structure": "a measured one from the Crystallography Open Database"}, "ground_state": {"method": "r²SCAN+rVV10", "program": "our DFT code", "energy_above_hull_meV_per_atom": 95, "magnetic_order": "none"}, "run_times": {"this_property": ["Our DFT code, r²SCAN+rVV10 single point with density of states (62 atoms, 4×4×4 k-mesh, 576-point k-mesh for the density of states): 3.9 min on 16 vCPUs (AMD EPYC)."]}}